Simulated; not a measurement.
{"formula": "K2Ti6O13", "space_group": "C2/m", "property": "effective masses", "method": {"name": "r²SCAN without spin–orbit coupling or phonons, as the bare bands' conductivity masses, averaged over each edge's carriers at 300 K", "program": "The DFT code and BoltzTraP2 26.3.1"}, "notes": ["A carrier's mass is the harmonic mean over directions.", "The distance to the next band is the least at one k-point, among the states within 0.1 eV of the edge.", "Values are capped at 50 mₑ. A heavier mass is only rough, and the interpolation's noise can make it far too light.", "Coordinates of k are in the reciprocal axes of the conventional cell.", "The remaining notes are on the crystal's structure and ground state.", "In a wide-gap oxide of Ti, V, Nb, Ta, Mo or W, the gap in r²SCAN is typically 0 to 15% below the measured edge of absorption, by our tests."], "caution": "Some of these results are doubtful; see the notes after them.", "structure": {"cell": {"a": 15.625, "b": 3.787, "c": 9.138, "beta": 99.81}, "sites": [["K", "4i", 0.4545, 0, 0.2448], ["Ti", "4i", 0.1146, 0, 0.0965], ["Ti", "4i", 0.1709, 0, 0.4376], ["Ti", "4i", 0.2319, 0, 0.7761], ["O", "2a", 0, 0, 0], ["O", "4i", 0.0779, 0, 0.2908], ["O", "4i", 0.1346, 0, 0.6159], ["O", "4i", 0.1669, 0, 0.9157], ["O", "4i", 0.2392, 0, 0.2406], ["O", "4i", 0.2965, 0, 0.5716], ["O", "4i", 0.3581, 0, 0.887]], "relaxed_in": "r²SCAN", "starting_structure": "a measured one from the Crystallography Open Database"}, "values": {"electron_mass_mₑ": 7.7, "electron_masses_by_direction_mₑ": {"along b": 5.0, "at 3° from a": 7.2, "at 3° from the normal to the ab plane": 19}, "electron_density_of_states_mass_mₑ": 10, "effective_density_of_conduction_states_at_300_K_per_cm3": 7.9e+20, "conduction_bottom_at": "Γ", "distance_to_the_next_conduction_band_eV": 0.01, "hole_mass_mₑ": 9.1, "hole_masses_by_direction_mₑ": {"along b": 3.5, "at 11° from the normal to the bc plane": 32, "at 11° from c": "over 50"}, "hole_density_of_states_mass_mₑ": 13, "effective_density_of_valence_states_at_300_K_per_cm3": 1.1e+21, "valence_top_at": "zone-boundary point k = (0.5, 0.5, −0.5)", "distance_to_the_next_valence_band_eV": 0.0}, "ground_state": {"method": "r²SCAN", "program": "dft", "energy_above_hull_meV_per_atom": 0, "magnetic_order": "none"}, "notes_on_the_results": {"notes": ["Holes, whose edge lies at the zone-boundary point k = (0.5, 0.5, −0.5): 3.50 mₑ along b, 31.9 at 11° from the normal to the bc plane and 81 at 11° from c, with a harmonic mean of 9.10. Their density-of-states mass, with all bands and valleys, is 12.6 mₑ. At the edge's own wavevector, the next band lies 0.07 eV lower. Among the states within 0.1 eV of the edge, that vertical distance falls to zero."], "on_the_method": {"known_error": "We have no test on bands as narrow as its electrons' and holes', whose masses depend strongly on the functional, and whose real carriers often hop as small polarons."}}, "run_times": {"this_property": ["r²SCAN single point with band energies, 4 runs (21 atoms, 36 k-points): from 11 s (bands at 69 k-points) to 24 s (bands at 309 k-points) on 16 vCPUs (AMD EPYC), summing to 76 s.", "r²SCAN single point with band energies, 2 runs (21 atoms, 36 k-points): 10 s (bands at 5 k-points) and 10 s (bands at 1 k-point) on 4 vCPUs (AMD EPYC).", "BoltzTraP2, band interpolation and Boltzmann transport (21 atoms, 9 bands, 343 irreducible k-points): 8 s on 4 vCPUs (AMD EPYC).", "Together these used 22 vCPU-minutes."]}}